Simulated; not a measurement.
{"formula": "Ba2Mg6Ga3", "space_group": "P-62m", "property": "Bader charges", "method": {"name": "r²SCAN, with Bader's analysis of the density", "program": "our DFT code", "known_error": "In our tests on over 100 crystals, our DFT code's and VASP's mean charges of an element differed by 0.01 e in the median, and by about 0.3 e at most, in perchlorates, where our DFT code's match a calculation with all the electrons."}, "notes": ["Sites are numbered by element in the order of the structure's list, and are given only where an element's atoms differ by 0.05 e or more.", "A Bader charge is not an oxidation state: in a salt it's usually smaller, and in an alloy it also counts how the atoms share the space.", "Our own script averages the atoms' charges, and gives any maximum of the density on a bond between two like atoms of a non-metal or metalloid to those atoms.", "Electrons between the atoms, as in an electride, count as an atom's unless the density has a maximum there."], "structure": {"cell": {"a": 8.653, "c": 4.684}, "sites": [["Ba", "2c", "1/3", "2/3", 0], ["Mg", "3f", 0.2048, 0, 0], ["Mg", "3g", 0.7103, 0, 0.5], ["Ga", "3g", 0.3681, 0, 0.5]], "relaxed_in": "r²SCAN", "starting_structure": "a calculated one from the Alexandria database"}, "values": {"mean_charges_e": {"Ba": 1.17, "Mg": 0.95, "Ga": -2.67}, "charges_of_unlike_sites_e": {"Mg1": 0.73, "Mg2": 1.17}, "mean_basin_volumes_Å3": {"Ba": 30.4, "Mg": 14.9, "Ga": 51.1}}, "ground_state": {"method": "r²SCAN", "program": "our DFT code", "energy_above_hull_meV_per_atom": 71, "magnetic_order": "none"}, "run_times": {"this_property": ["Our DFT code, r²SCAN single point with Bader charges (11 atoms, 396 k-points): 35 s on 4 vCPUs (AMD EPYC)."]}}